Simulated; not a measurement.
{"formula": "MnCoSi", "space_group": "Pnma", "property": "vacancy", "of": {"defect": "Co vacancy", "charge": 0}, "method": {"name": "r²SCAN supercell, relaxed in a fixed cell", "program": "dft", "known_error": "In 25 pure metals the vacancy's energy was 0.3 eV from the measured one on average and up to 1.1 eV off; no alloy or metallic compound was checked, and of magnetic compounds only two oxides, whose O vacancies were 0.3 and 0.9 eV too high."}, "notes": ["It is in a ferromagnetic supercell of 72 atoms that repeats every 9.6 Å.", "In the compound the chemical potential of Co is at most its element's, and wherever it is lower, the vacancy costs less by as much.", "The remaining notes are on the crystal's structure and ground state.", "r²SCAN can give a metal moments that are too large, or that the real one lacks, and can choose the wrong order.", "r²SCAN's large moments on Mn made several metals' volumes over 5% too large in our tests."], "structure": {"cell": {"a": 5.764, "b": 3.705, "c": 6.743}, "sites": [["Mn", "4c", 0.0165, 0.25, 0.1872], ["Co", "4c", 0.1615, 0.25, 0.5581], ["Si", "4c", 0.2757, 0.25, 0.8784]], "relaxed_in": "r²SCAN", "starting_structure": "a measured one from the Crystallography Open Database"}, "values": {"formation_energy_with_its_atom_put_in_its_element_eV": 1.81, "the_same_with_no_atom_moved_eV": 2.03, "element_as": "ferromagnetic fcc Co (space group Fm-3m, lower in r²SCAN than its usual form)", "change_of_net_moment_muB": -1.1}, "ground_state": {"method": "r²SCAN", "program": "dft", "energy_above_hull_meV_per_atom": 0, "magnetic_order": "ferromagnetic"}, "notes_on_the_results": {"notes": ["Relaxing moves the nearest atoms: 4 Si by 0.02 to 0.18 Å inwards; 2 Mn by 0.03 Å inwards on average.", "A learned potential (PET-OMat) gave DFT its first guess, and found no other low minimum by pushing the atoms around this vacancy."]}, "run_times": {"this_property": ["The learned potential PET-OMat, relaxations of a supercell with a vacancy (71 atoms, 1 defect position): 27 s on 16 vCPUs (AMD EPYC).", "r²SCAN relaxation in a fixed cell, 2 runs (18 k-points, spin-polarised): 2.4 min (72 atoms, 4 steps) and 2.9 min (71 atoms, 5 steps) on 16 vCPUs (AMD EPYC).", "r²SCAN single point, 3 runs (spin-polarised): from 1.8 min (71 atoms, 18 k-points) to 16 min (71 atoms, 180 k-points) on 16 vCPUs (AMD EPYC), summing to 20 min.", "r²SCAN single point (12 atoms, 108 k-points, spin-polarised): 33 s on 4 vCPUs (AMD EPYC 9R45).", "Together these used 7.0 vCPU-hours.", "Its runs, timed or not, include those on the perfect crystal, but not any shared ones behind its element's energy."]}}